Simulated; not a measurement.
{"formula": "LiPu2Cl8", "space_group": "C2/m", "property": "electric field gradients and quadrupole couplings", "method": {"name": "r²SCAN+rVV10", "program": "dft", "known_error": "In our tests on 74 crystals, none a known magnet or with a U, 83 quadrupole couplings lay typically 10% from the measured ones, but small ones can be far off, and in four salts with nearly degenerate d orbitals Fe's Mössbauer splittings were mostly 1.6 to 3 times too large."}, "notes": ["The gradients are for atoms at rest. Vzz is the tensor's principal value of largest size. A coupling is the size of eQVzz/h, for the isotope's tabulated quadrupole moment Q (Stone, IAEA, INDC(NDS)-0833, 2021). A site's number counts its element's sites in the structure's order.", "Spin–orbit coupling is left out, which can move the gradients at and beside Pu. In our tests it moved some heavy elements' by next to nothing, and Bi's in Bi₂Se₃ by over half.", "The gradients are those of the magnetic state, whose order, uneven filling of the orbitals or slight distortion can give a site a gradient or an asymmetry that the structure's symmetry forbids. Where it makes a site's atoms differ, the largest is given. An NQR line leaves out the hyperfine field of that order, which would split it.", "The remaining notes are on the crystal's structure and ground state.", "A partly filled 5f shell has several states in r²SCAN, and a calculation can end in one that is up to 0.1 eV per atom above the lowest, with another gap and another ranking of the magnetic orders.", "r²SCAN+rVV10 can give a metal moments that are too large, or that the real one lacks, and can choose the wrong order."], "caution": "Some of these results are doubtful; see the notes after them.", "values": {"sites": {"Li": {"Vzz_1e21_V_per_m2": 0.05, "asymmetry": 0.99, "isotope": "7Li", "quadrupole_coupling_size_MHz": 0.047, "highest_NQR_line_MHz": 0.027}, "Pu": {"Vzz_1e21_V_per_m2": null}, "Cl1": {"Vzz_1e21_V_per_m2": -7.9, "asymmetry": 0.16, "Vzz_axis": "at 87° to its shortest bond (to Pu)", "isotope": "35Cl", "quadrupole_coupling_size_MHz": 15.6, "highest_NQR_line_MHz": 7.83}, "Cl2": {"Vzz_1e21_V_per_m2": -6.13, "asymmetry": 0.23, "Vzz_axis": "along a (towards a neighbouring Li)", "isotope": "35Cl", "quadrupole_coupling_size_MHz": 12.1, "highest_NQR_line_MHz": 6.1}, "Cl3": {"Vzz_1e21_V_per_m2": -4.52, "asymmetry": 0.47, "Vzz_axis": "at 73° to its shortest bond (to Pu)", "isotope": "35Cl", "quadrupole_coupling_size_MHz": 8.92, "highest_NQR_line_MHz": 4.62}, "Cl4": {"Vzz_1e21_V_per_m2": 3.72, "asymmetry": 0.92, "Vzz_axis": "towards a neighbouring Pu", "isotope": "35Cl", "quadrupole_coupling_size_MHz": 7.34, "highest_NQR_line_MHz": 4.16}}}, "structure": {"cell": {"a": 18.232, "b": 3.912, "c": 7.468, "beta": 92.44}, "sites": [["Li", "2a", 0, 0, 0], ["Pu", "4i", 0.348, 0, 0.6878], ["Cl", "4i", 0.1008, 0, 0.5176], ["Cl", "4i", 0.1416, 0, 0.0426], ["Cl", "4i", 0.2681, 0, 0.3314], ["Cl", "4i", 0.4906, 0, 0.7804]], "relaxed_in": "r²SCAN+rVV10", "starting_structure": "a calculated one from the Alexandria database"}, "ground_state": {"method": "r²SCAN+rVV10", "program": "dft", "energy_above_hull_meV_per_atom": 26, "magnetic_order": "ferromagnetic", "kind_of_order_is_decided_in_this_method": false}, "notes_on_the_results": {"notes": ["In 10²¹ V/m², Vzz comes out as −16.6 (asymmetry 0.63) at Pu. That isn't given as a value, since the f shell may be partly filled, and this calculation can't be relied on for which of its orbitals are filled.", "By Löwdin's projections, Cl1's p orbital along the axis of Vzz holds 1.82 electrons, and the two across it 1.71 each on average; Cl2's p orbital along the axis of Vzz holds 1.87 electrons, and the two across it 1.76 each on average; Cl3's p orbital along the axis of Vzz holds 1.83 electrons, and the two across it 1.75 each on average. These counts move charge from anions to cations, so they compare only between sites with like neighbours, and to about 0.03 electron. In our tests an imbalance of under 0.2 electron followed the gradient poorly.", "At Li, a coarser mesh of k-points may change the gradient by up to a quarter, or by 0.04 × 10²¹ V/m² where it is small.", "Where the asymmetry is near 1, Vzz's sign and axis say little.", "The remaining notes are on the crystal's structure and ground state.", "The crystal's relaxation moved far from the starting structure.", "The ground state's moments on plutonium are the spins alone, without the orbital moments that spin–orbit coupling brings. The real moments on plutonium, and their order, may be quite different, or they may vanish.", "The magnetic order is undecided, since the lowest states are too close to rank with confidence.", "The ground state's Fermi level lies about 0.2 eV above a gap of about 0.6 eV, with 1 electron between them for every 11 atoms. r²SCAN puts the filled 5f levels of plutonium too high and the empty ones too low, which can close a gap, and then makes its magnetic order unreliable. Such salts are usually insulators, so the real crystal may well have a gap."]}, "run_times": {"this_property": ["r²SCAN+rVV10 single point with electric field gradients, 2 runs (11 atoms, spin-polarised): 84 s (360 k-points) and 3.1 min (756 k-points) on 16 vCPUs (Intel Xeon).", "r²SCAN+rVV10 single point (11 atoms, 392 k-points, spin-polarised): 97 s on 16 vCPUs (Intel Xeon).", "Together these used 98 vCPU-minutes."]}}